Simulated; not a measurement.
{"material": "amorphous SiO₂/largely crystalline HfO₂ with an oxide layer of 75% P and 25% Ta", "family": "dipole layers between amorphous silica and largely crystalline hafnia", "design": {"dopant": "Ta", "codopant": "P", "share": 75}, "added_cations_1e14_per_cm2": {"P": 5.44, "Ta": 1.81}, "method": "Learned potentials made this structure. NEP89 quenched the two films, and PET-MAD relaxed them, and then, with every mass set to 25 u, melted the middle of the stack at 5000 K, held it at 3200 K for 4.5 ps, cooled it to 1400 K in 9 ps and then to 100 K, and relaxed it. r²SCAN at 500 eV (PAW, Γ point, dipole correction) then relaxed it for up to 12 steps, towards 0.12 eV/Å. Atoms tagged 0 stayed where the potentials put them, and those tagged 2 moved as one body. The undoped stacks' and crystalline oxides' values were calculated beforehand in the DFT code, with the same PAW files. A threshold shift is the vacuum step of a blank, which is the same stack with a layer of HfO₂, less this stack's. In trials with P alone, no chain of bonds joined the silica to the hafnia in 3 of 16 cells. The shift of such a cell is that of two separate faces with the oxide between them, and not of a bonded gate stack.", "check_against_measurements": "This method missed its check: for six elements, differences between mean shifts were 0.32 V off, where 0.25 was allowed and predicting no change gives 0.44. That supports a large change's direction, and not its size. The other quantities are unchecked.", "limits": "There is no silicon channel, gate metal or fixed charge, and the layer was put at the interface by hand. The potentials have no explicit long-range electrostatics. PET-MAD's energies favour large dipoles more than r²SCAN's do, so it probably exaggerates differences between layers. The slab's free faces can set its gap. The melt's height is fixed by an assumed volume for each oxide, which the added thickness mostly repeats.", "note": "This is one small glass. Its step scatters from glass to glass by 0.6 to 1.2 V, depending on the layer, so only the mean of many is a prediction. A state's shares are as the DFT code divides it among the atoms, and another division would give other shares.", "zero_of_the_shifts": "The blank only adds HfO₂ to HfO₂, which should shift nothing, yet its vacuum step lies 0.26 ± 0.05 V from that of the stack with no layer, for an unknown cause. So the zero of these shifts is unsure by about that much, and those from the blank were mostly more negative than the measured ones.", "r2SCAN": {"vacuum_step_hafnia_less_silica_eV": -1.053, "slab_gap_eV": 3.699, "highest_filled_state_shares": {"O": 0.96, "Si": 0.0, "Hf": 0.04, "P": 0.0, "Ta": 0.0}, "lowest_empty_state_shares": {"O": 0.37, "Si": 0.0, "Hf": 0.36, "P": 0.01, "Ta": 0.26}, "threshold_shift_V": -0.788, "largest_force_left_eV_per_angstrom": 0.085, "dopants": {"P": {"effective_coordination_number": 3.95, "oxygen_bond_angstrom": 1.537, "share_of_its_oxygens_on_Si": 0.0, "share_of_its_oxygens_on_Hf": 0.79}, "Ta": {"effective_coordination_number": 5.08, "oxygen_bond_angstrom": 1.934, "share_of_its_oxygens_on_Si": 0.0, "share_of_its_oxygens_on_Hf": 0.64}}, "Si_O_Si_bridges": 48, "oxygens_on_one_Si": 0, "O_O_bonds": 0}, "structure_from_the_learned_potentials": {"cell_angstrom": [10.5, 10.5, 31.0], "elements": "O Si O Si O O Si Si O Si O Si O O O O Si O O O O Si Si O O O Si O O O O O Si O O O O Si O O O O Si O O Si Si Si O O O Si O O Si O O O O O O Si Si O O O O O Si Si Si Si O Hf O O Hf O O O Hf Hf O O O Hf O Hf O Hf O O Hf O O O O Hf O O O O O Hf Hf O O Hf Hf O O Hf Hf O Hf O O Hf O O O O O O O O Hf O Hf O Hf O O O O O O Hf O O O Hf Hf Hf O P O O O O P Ta O O O O O P O O P P O O O O O O O P O Ta", "tags": "0011100001111100010101111001100101010111011010111111001101100000000000111122222221121211112122221211111121212222222221211112222111221212111121111111111111111111111111111111", "positions_angstrom": [[10.264, 2.8, 5.761], [2.263, 7.018, 7.306], [4.278, 5.708, 12.962], [7.702, 0.508, 12.365], [4.159, 7.4, 11.011], [3.798, 2.827, 8.55], [10.419, 5.594, 7.801], [8.931, 3.667, 6.27], [3.517, 6.931, 6.302], [4.888, 7.141, 12.454], [5.594, 1.851, 10.125], [4.177, 2.628, 10.1], [8.066, 4.571, 12.083], [4.952, 10.027, 11.128], [2.628, 7.058, 8.886], [5.298, 7.05, 8.126], [6.586, 6.3, 8.719], [9.228, 0.242, 12.914], [7.691, 7.498, 8.784], [8.808, 6.708, 10.985], [1.378, 5.684, 7.122], [0.053, 1.116, 12.469], [4.991, 10.048, 12.761], [8.873, 2.689, 10.193], [0.563, 0.365, 11.134], [4.754, 1.205, 6.609], [3.985, 2.627, 6.946], [7.438, 0.07, 10.796], [1.469, 1.289, 13.291], [5.816, 10.239, 8.58], [1.142, 0.468, 6.391], [4.675, 8.54, 13.28], [9.658, 3.0, 8.831], [4.0, 0.781, 13.228], [2.437, 2.69, 6.398], [2.139, 6.57, 16.371], [10.167, 6.987, 8.578], [7.466, 5.94, 11.463], [4.28, 4.051, 10.854], [6.516, 10.372, 13.256], [7.506, 3.908, 5.484], [1.604, 8.35, 10.876], [5.972, 0.269, 10.102], [3.308, 9.922, 7.701], [10.061, 2.678, 12.398], [5.055, 7.336, 6.539], [0.62, 9.504, 10.269], [9.068, 7.551, 9.63], [6.537, 5.613, 10.171], [7.511, 2.12, 12.396], [9.598, 8.968, 10.14], [3.37, 4.738, 12.024], [1.452, 8.335, 6.798], [1.031, 9.946, 8.798], [2.634, 7.128, 10.507], [3.065, 1.771, 10.966], [5.306, 8.948, 6.316], [2.27, 5.68, 11.234], [6.511, 6.864, 12.394], [5.923, 6.235, 5.674], [10.247, 4.506, 8.983], [1.723, 9.815, 7.376], [6.281, 4.722, 6.245], [6.855, 5.044, 7.734], [4.933, 3.802, 6.317], [8.547, 2.899, 7.653], [9.44, 5.187, 6.58], [0.447, 2.175, 8.246], [0.943, 2.064, 6.677], [4.836, 10.209, 7.274], [2.881, 1.795, 12.593], [8.616, 3.1, 11.752], [4.737, 2.475, 21.455], [9.749, 8.554, 16.716], [0.677, 6.364, 25.453], [0.671, 8.806, 25.514], [9.426, 2.418, 25.092], [2.422, 6.413, 23.494], [4.172, 6.363, 25.451], [2.423, 1.166, 23.51], [2.422, 7.659, 25.083], [1.147, 2.833, 19.236], [2.119, 9.042, 19.757], [9.423, 9.138, 23.701], [1.842, 6.205, 19.399], [5.925, 2.418, 25.092], [5.707, 5.76, 19.805], [4.173, 9.3, 20.058], [7.943, 8.72, 15.588], [2.288, 5.899, 21.328], [5.92, 6.417, 23.494], [7.576, 0.593, 19.485], [0.676, 5.0, 23.976], [2.423, 3.884, 23.695], [7.674, 8.806, 25.516], [0.674, 3.562, 25.511], [7.465, 2.682, 21.504], [9.423, 7.662, 25.085], [6.269, 2.938, 19.216], [3.878, 7.6, 21.246], [7.595, 10.127, 21.854], [5.14, 0.471, 19.29], [4.339, 5.184, 21.858], [8.134, 9.237, 20.09], [4.173, 10.252, 23.992], [10.347, 2.586, 20.719], [9.426, 6.414, 23.497], [1.351, 3.564, 15.669], [7.675, 10.254, 23.995], [5.925, 3.888, 23.697], [7.675, 1.12, 25.469], [2.424, 2.416, 25.092], [0.673, 10.252, 23.993], [9.427, 3.884, 23.693], [7.677, 5.0, 23.974], [0.677, 1.119, 25.469], [4.172, 8.804, 25.513], [9.29, 3.999, 21.404], [4.175, 1.118, 25.468], [5.587, 4.845, 16.129], [6.092, 8.579, 20.341], [0.03, 7.476, 15.259], [1.293, 3.867, 17.516], [5.925, 9.142, 23.705], [7.677, 3.563, 25.507], [5.924, 1.17, 23.51], [5.923, 7.66, 25.083], [9.84, 6.888, 18.053], [5.935, 3.997, 20.923], [8.31, 7.147, 20.055], [4.173, 5.0, 23.976], [2.422, 9.138, 23.702], [7.394, 5.18, 21.816], [9.424, 1.165, 23.511], [0.508, 5.043, 21.904], [7.672, 6.365, 25.447], [1.032, 7.702, 21.51], [2.854, 1.866, 21.499], [4.128, 4.541, 17.943], [4.226, 10.49, 21.723], [4.173, 3.561, 25.508], [6.298, 1.047, 21.223], [5.582, 6.118, 17.799], [5.71, 6.906, 21.457], [7.944, 8.851, 17.975], [8.762, 6.208, 18.917], [2.359, 1.35, 19.699], [3.38, 3.541, 15.687], [10.315, 1.658, 18.179], [5.947, 7.808, 16.748], [1.336, 6.702, 14.959], [2.169, 7.457, 18.067], [2.156, 7.259, 13.891], [5.188, 2.427, 16.877], [7.585, 5.866, 17.98], [1.122, 10.263, 21.77], [8.082, 1.864, 17.08], [0.959, 9.058, 20.845], [0.864, 5.216, 14.761], [10.206, 2.368, 15.758], [9.577, 1.484, 16.87], [4.55, 3.819, 16.639], [2.355, 3.717, 20.74], [2.861, 3.432, 12.926], [9.28, 4.902, 19.555], [9.696, 0.046, 16.4], [6.262, 10.297, 16.831], [4.0, 7.769, 18.377], [1.11, 8.831, 17.415], [6.956, 8.943, 16.716], [10.134, 9.264, 20.068], [6.405, 1.438, 18.092]]}, "structure_after_r2SCAN": {"cell_angstrom": [10.5, 10.5, 31.0], "elements": "O Si O Si O O Si Si O Si O Si O O O O Si O O O O Si Si O O O Si O O O O O Si O O O O Si O O O O Si O O Si Si Si O O O Si O O Si O O O O O O Si Si O O O O O Si Si Si Si O Hf O O Hf O O O Hf Hf O O O Hf O Hf O Hf O O Hf O O O O Hf O O O O O Hf Hf O O Hf Hf O O Hf Hf O Hf O O Hf O O O O O O O O Hf O Hf O Hf O O O O O O Hf O O O Hf Hf Hf O P O O O O P Ta O O O O O P O O P P O O O O O O O P O Ta", "tags": "0011100001111100010101111001100101010111011010111111001101100000000000111122222221121211112122221211111121212222222221211112222111221212111121111111111111111111111111111111", "positions_angstrom": [[10.264, 2.8, 5.761], [2.263, 7.018, 7.306], [4.324, 5.713, 12.926], [7.66, 0.485, 12.347], [4.174, 7.404, 10.986], [3.798, 2.827, 8.55], [10.419, 5.594, 7.801], [8.931, 3.667, 6.27], [3.517, 6.931, 6.302], [4.913, 7.143, 12.422], [5.566, 1.835, 10.143], [4.159, 2.63, 10.106], [8.053, 4.561, 12.081], [4.916, 10.012, 11.124], [2.628, 7.058, 8.886], [5.298, 7.05, 8.126], [6.586, 6.3, 8.719], [9.193, 0.188, 12.853], [7.691, 7.498, 8.784], [8.826, 6.693, 10.973], [1.378, 5.684, 7.122], [0.012, 1.075, 12.454], [4.946, 10.033, 12.755], [8.869, 2.68, 10.188], [0.633, 0.317, 11.183], [4.754, 1.205, 6.609], [3.985, 2.627, 6.946], [7.404, 0.042, 10.785], [1.406, 1.359, 13.349], [5.816, 10.239, 8.58], [1.142, 0.468, 6.391], [4.616, 8.52, 13.271], [9.658, 3.0, 8.831], [3.934, 0.748, 13.22], [2.437, 2.69, 6.398], [1.636, 5.806, 16.186], [10.167, 6.987, 8.578], [7.48, 5.943, 11.459], [4.304, 4.048, 10.849], [6.472, 10.362, 13.245], [7.506, 3.908, 5.484], [1.617, 8.328, 10.882], [5.938, 0.258, 10.104], [3.308, 9.922, 7.701], [10.021, 2.63, 12.392], [5.055, 7.336, 6.539], [0.64, 9.478, 10.269], [9.072, 7.553, 9.628], [6.549, 5.614, 10.17], [7.482, 2.097, 12.377], [9.61, 8.968, 10.145], [3.386, 4.749, 12.011], [1.452, 8.335, 6.798], [1.031, 9.946, 8.798], [2.65, 7.112, 10.495], [3.03, 1.784, 10.974], [5.306, 8.948, 6.316], [2.3, 5.653, 11.167], [6.535, 6.908, 12.36], [5.923, 6.235, 5.674], [10.247, 4.506, 8.983], [1.723, 9.815, 7.376], [6.281, 4.722, 6.245], [6.855, 5.044, 7.734], [4.933, 3.802, 6.317], [8.547, 2.899, 7.653], [9.44, 5.187, 6.58], [0.447, 2.175, 8.246], [0.943, 2.064, 6.677], [4.836, 10.209, 7.274], [2.868, 1.828, 12.606], [8.583, 3.085, 11.743], [4.275, 1.676, 21.186], [9.258, 7.758, 16.414], [0.201, 5.557, 25.187], [0.196, 7.999, 25.248], [8.95, 1.611, 24.826], [1.946, 5.606, 23.228], [3.696, 5.556, 25.185], [1.947, 0.359, 23.244], [1.946, 6.852, 24.817], [0.702, 1.976, 18.941], [1.617, 8.23, 19.521], [8.947, 8.331, 23.435], [1.328, 5.408, 19.157], [5.449, 1.611, 24.826], [5.202, 4.986, 19.531], [3.683, 8.533, 19.803], [7.425, 7.877, 15.303], [1.806, 5.083, 21.066], [5.444, 5.61, 23.227], [7.117, -0.196, 19.232], [0.2, 4.194, 23.71], [1.947, 3.077, 23.429], [7.198, 7.999, 25.25], [0.198, 2.756, 25.245], [6.992, 1.897, 21.247], [8.947, 6.855, 24.818], [5.81, 2.134, 18.971], [3.399, 6.808, 20.981], [7.12, 9.325, 21.596], [4.685, -0.325, 18.997], [3.86, 4.383, 21.59], [7.644, 8.456, 19.829], [3.698, 9.445, 23.726], [9.82, 1.82, 20.345], [8.95, 5.607, 23.231], [0.885, 2.775, 15.386], [7.199, 9.447, 23.728], [5.449, 3.081, 23.431], [7.199, 0.314, 25.203], [1.948, 1.609, 24.826], [0.198, 9.446, 23.727], [8.951, 3.077, 23.427], [7.201, 4.193, 23.708], [0.201, 0.312, 25.203], [3.696, 7.997, 25.246], [8.802, 3.216, 21.112], [3.699, 0.311, 25.202], [5.019, 4.113, 15.849], [5.602, 7.809, 20.096], [-0.394, 6.749, 14.946], [0.817, 3.044, 17.249], [5.449, 8.335, 23.439], [7.201, 2.756, 25.241], [5.448, 0.363, 23.244], [5.447, 6.853, 24.817], [9.312, 6.082, 17.738], [5.449, 3.213, 20.65], [7.782, 6.368, 19.744], [3.697, 4.193, 23.71], [1.947, 8.332, 23.435], [6.902, 4.4, 21.54], [8.948, 0.358, 23.245], [0.032, 4.22, 21.633], [7.196, 5.558, 25.181], [0.552, 6.894, 21.291], [2.398, 1.066, 21.245], [3.666, 3.682, 17.73], [3.742, 9.693, 21.467], [3.697, 2.754, 25.242], [5.842, 0.267, 20.962], [5.047, 5.358, 17.54], [5.231, 6.122, 21.193], [7.465, 8.095, 17.694], [8.229, 5.421, 18.612], [1.916, 0.501, 19.459], [2.904, 2.67, 15.485], [9.972, 0.738, 17.824], [5.426, 7.073, 16.532], [0.908, 5.936, 14.748], [1.643, 6.705, 17.871], [1.822, 6.458, 13.738], [4.811, 1.667, 16.583], [7.046, 5.094, 17.676], [0.623, 9.457, 21.52], [7.677, 1.068, 16.869], [0.463, 8.241, 20.614], [0.41, 4.47, 14.548], [9.735, 1.584, 15.461], [9.144, 0.658, 16.56], [4.082, 3.018, 16.399], [1.873, 2.887, 20.471], [2.883, 3.448, 12.902], [8.734, 4.124, 19.266], [9.188, -0.759, 16.013], [5.819, 9.547, 16.516], [3.485, 6.989, 18.141], [0.564, 8.065, 17.196], [6.471, 8.171, 16.442], [9.64, 8.424, 19.839], [5.964, 0.649, 17.825]]}, "run_times": ["melt and quench of 2 cells with the learned potential PET-MAD, 64 runs (172 atoms): 2,113 to 5,304 s each on 4 vCPUs (AMD EPYC, Intel Xeon).", "r²SCAN relaxation, 128 runs (172 atoms): 117 to 1,075 s each on 16 vCPUs (AMD EPYC, Intel Xeon).", "HSE06 single point, 4 runs (172 atoms): 440 to 732 s each on 16 vCPUs (AMD EPYC, Intel Xeon)."]}